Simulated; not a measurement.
{"formula": "CaGe2O5", "space_group": "P-1", "property": "elastic stiffness", "method": {"name": "r²SCAN, from the stresses under strains of about 1% with the atoms relaxed, at 0 K", "program": "dft", "known_error": "In our tests of r²SCAN on semiconductors and insulators without moments, the bulk modulus was typically 6% from the measured one (167 crystals), and the shear modulus 4%, mostly too high (57)."}, "notes": ["The constants are the independent ones, in Voigt's notation, with x along a and y in the plane of a and b.", "The first three moduli are a polycrystal's, as Hill's means of Reuss's and Voigt's bounds, and they give the sound speeds and the Debye temperature. The hydrostatic bulk modulus is a single crystal's, in the limit of zero pressure. The minimum conductivity is Cahill's estimate of what vibrations alone would carry in the same solid fully disordered, at high temperature, and isn't the crystal's.", "An elastically stable crystal can still have unstable vibrations.", "The remaining notes are on the crystal's structure and ground state.", "The gap in r²SCAN is typically 20 to 30% too narrow, by our tests."], "caution": "Some of these results are doubtful; see the notes after them.", "values": {"bulk_modulus_GPa": 136, "shear_modulus_GPa": 64.9, "young_modulus_GPa": 168, "poisson_ratio": 0.29, "elastically_stable": true, "elastic_constants_GPa": {"C11": 238, "C12": 98.7, "C13": 86.4, "C22": 249, "C23": 91.5, "C33": 284, "C44": 71.2, "C55": 67.3, "C66": 80.6, "C14": -5.9, "C15": 41.6, "C16": -40.4, "C24": 32.8, "C25": 3.8, "C26": -17.0, "C34": -15.7, "C35": 9.8, "C36": -13.4, "C45": 23.5, "C46": 3.4, "C56": 19.9}, "density_g_per_cm3": 4.85, "hydrostatic_bulk_modulus_GPa": 124, "bulk_modulus_bounds_GPa": [124, 147], "shear_modulus_bounds_GPa": [53.0, 76.8], "universal_anisotropy_index": 2.4, "bulk_over_shear_modulus": 2.09, "young_moduli_along_x_y_z_GPa": [126, 160, 228], "linear_compressibilities_along_x_y_z_per_TPa": [4.23, 1.73, 2.1], "longitudinal_sound_speed_km_per_s": 6.77, "transverse_sound_speed_km_per_s": 3.66, "mean_sound_speed_km_per_s": 4.08, "debye_temperature_K": 541, "minimum_lattice_thermal_conductivity_W_per_m_K": 1.6}, "measured": ["Measured on CaGe2O5 (phase not stated): density 4.86 g/cm³."], "structure": {"cell": {"a": 5.423, "b": 5.535, "c": 6.882, "alpha": 105.18, "beta": 101.94, "gamma": 106.74}, "sites": [["Ca", "2i", 0.3388, 0.6808, 0.2307], ["Ge", "1a", 0, 0, 0], ["Ge", "1b", 0, 0, 0.5], ["Ge", "2i", 0.3113, 0.6807, 0.742], ["O", "2i", 0.068, 0.9298, 0.2459], ["O", "2i", 0.0786, 0.685, 0.8848], ["O", "2i", 0.2597, 0.3571, 0.5811], ["O", "2i", 0.3, 0.8868, 0.5889], ["O", "2i", 0.3778, 0.2345, 0.0655]], "relaxed_in": "r²SCAN", "starting_structure": "a measured one from the Crystallography Open Database"}, "ground_state": {"method": "r²SCAN", "program": "dft", "energy_above_hull_meV_per_atom": 0, "magnetic_order": "none"}, "notes_on_the_results": {"notes": ["The crystal is so anisotropic that its polycrystal's shear modulus, and what follows from that, is only a rough guide."]}, "run_times": {"this_property": ["r²SCAN relaxation in a fixed cell for the elastic constants, 13 runs (16 atoms, 120 k-points): from 19 s (5 steps) to 64 s (2 steps) on 16 vCPUs, summing to 9.7 min."]}}